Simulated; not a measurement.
{"formula": "Ge4Te3Se", "space_group": "R3m", "property": "a calculation that gave no result", "of": {"calculation": "a search for hops in a learned potential", "settings": {"ion": "Se", "by": "vacancy"}}, "method": {"name": "a search for hops in a learned potential, for the crystal as relaxed in r²SCAN+rVV10", "program": "UPET 0.3.1, and the DFT code"}, "notes": ["The remaining notes are on the crystal's structure and ground state.", "The ground state's two gaps alone don't show whether spin–orbit coupling has inverted the bands."], "caution": "The crystal's structure or ground state is in some doubt; see the notes after the results.", "structure": {"cell": {"a": 8.236, "c": 10.785}, "sites": [["Ge", "3a", 0, 0, 0], ["Ge", "9b", 0.1575, 0.8425, 0.3335], ["Te", "9b", 0.1664, 0.8336, 0.802], ["Se", "3a", 0, 0, 0.4559]], "relaxed_in": "r²SCAN+rVV10", "starting_structure": "an ordered model of a disordered alloy, made by putting other elements into a structure from the Materials Project or the Crystallography Open Database and relaxing it with the learned potential PET-OMat"}, "ground_state": {"method": "r²SCAN+rVV10", "program": "dft", "energy_above_hull_meV_per_atom": 47, "magnetic_order": "none"}, "notes_on_the_results": {"notes": ["No barrier is given for Se by vacancies, since the search in the learned potential failed to reach the saddle of a hop that may decide the barrier, and a second search, in PET-OMat, gave no sound path either. So DFT had no sound path to calculate. The search ran in the learned potential PET-MAD, in a supercell of 64 atoms that repeats every 11.9 Å, with the crystal's lattice held. The potential has no notion of charge. Halfway along, and roughly relaxed by the potential in the smaller cell, one hop whose saddle wasn't reached lies at 1.48 eV. The search broke down there, so that is no result. Its band had its highest image at 3.06 eV when given up, which is no result either. The search was then repeated with PET-OMat as the potential. Halfway along, and roughly relaxed by the potential in the smaller cell, one hop whose saddle wasn't reached lies at 1.30 eV. The search broke down there, so that is no result. Its band had its highest image at 3.45 eV when given up, which is no result either. Every barrier, place, length and energy here, but the perfect crystal's, comes from structures that the learned potential relaxed and DFT didn't. Fixed settings of the search for hops, unless a run says otherwise: BFGS relaxes the defect's forms to 0.015 eV/Å or for 150 steps, whichever comes first. A band starts with 5 to 9 images between its ends, and has springs of 1 eV/Å² and the improved tangent. FIRE moves it to 0.3 eV/Å or for 25 steps, and then, with its top image climbing and looser limits for the others, to 0.04 eV/Å or for 80 steps. A band that passes a resting place is split there. A top image that hasn't settled is then moved on its own, by BFGS. A hop is given up if its ends relax to other places, if over 0.12 eV/Å is left on its top image, or if an atom jumps over 2.2 Å between images. In a larger cell BFGS relaxes each form and saddle to 0.01 eV/Å or for 110 steps, with a saddle kept from moving along its band. Any band still running 120 minutes into the search is stopped, and so is any relaxation at 180 minutes. Within one search, any second potential only recalculates the energies, with no atom moved, and its figures aren't given here.", "The remaining notes are on the crystal's structure and ground state.", "In r²SCAN+rVV10, a gap as narrow as this crystal's is often half the real one, or less."]}, "run_times": {"this_calculation": ["The learned potential PET-MAD, relaxations and nudged elastic bands for a vacancy's hops (63 atoms, minima and saddles relaxed again with 255 atoms): 13 min on 16 vCPUs (AMD EPYC).", "The learned potential PET-OMat, relaxations and nudged elastic bands for a vacancy's hops (63 atoms, minima and saddles relaxed again with 255 atoms): 3.9 min on 16 vCPUs (Intel Xeon).", "Together these used 4.4 vCPU-hours."]}}